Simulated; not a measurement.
{"formula": "ClO2", "space_group": "Pbca", "property": "effective masses", "method": {"name": "r²SCAN+rVV10 without spin–orbit coupling or phonons, as the bare bands' conductivity masses, averaged over each edge's carriers at 300 K", "program": "The DFT code and BoltzTraP2 26.3.1", "known_error": "We have no test on crystals of molecules or on bands as narrow as its electrons', whose masses depend strongly on the functional, and whose real carriers often hop as small polarons."}, "notes": ["A carrier's mass is the harmonic mean over directions.", "The distance to the next band is the least at one k-point, among the states within 0.1 eV of the edge."], "caution": "The crystal's structure or ground state is in some doubt; see the notes after the results.", "values": {"electron_mass_mₑ": 6.8, "electron_masses_by_direction_mₑ": {"along b": 3.2, "along a": 9.9, "along c": 37}, "electron_density_of_states_mass_mₑ": 16, "effective_density_of_conduction_states_at_300_K_per_cm3": 1.6e+21, "conduction_bottom_at": "Γ", "distance_to_the_next_conduction_band_eV": 0.0, "hole_mass_mₑ": 2.4, "hole_masses_by_direction_mₑ": {"along b": 1.8, "along c": 2.2, "along a": 4.1}, "hole_density_of_states_mass_mₑ": 2.5, "effective_density_of_valence_states_at_300_K_per_cm3": 9.6e+19, "valence_top_at": "Γ", "distance_to_the_next_valence_band_eV": 0.12}, "structure": {"cell": {"a": 5.305, "b": 10.572, "c": 6.469}, "sites": [["Cl", "8c", 0.1728, 0.114, 0.008], ["O", "8c", 0.0774, 0.2103, 0.153], ["O", "8c", 0.2201, 0.5125, 0.601]], "relaxed_in": "r²SCAN+rVV10", "starting_structure": "a calculated one from the Materials Project"}, "ground_state": {"method": "r²SCAN+rVV10", "program": "dft", "energy_above_hull_meV_per_atom": 196, "magnetic_order": "none"}, "notes_on_the_results": {"notes": ["The remaining notes are on the crystal's structure and ground state.", "Learned potentials relaxed some other structures of this formula and put them higher, and DFT didn't calculate them, so one may still be lower.", "In our tests on crystals of molecules, so narrow a gap in r²SCAN+rVV10 was typically 25 to 40% narrower than HSE06's, which may itself be too narrow."]}, "run_times": {"this_property": ["r²SCAN+rVV10 single point with band energies, 6 runs (24 atoms, 72 k-points): from 8 s (bands at 36 k-points) to 29 s (bands at 320 k-points) on 16 vCPUs, summing to 94 s.", "BoltzTraP2, band interpolation and Boltzmann transport (24 atoms, 8 bands, 457 irreducible k-points): 5 s on 4 vCPUs (Intel Xeon).", "Together these used 25 vCPU-minutes."]}}